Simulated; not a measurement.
{"formula": "Sr2O(CN2)", "space_group": "R-3m", "property": "point defect", "of": {"defect": "Ho on Sr's site"}, "method": {"name": "HSE06 supercell at one k-point, with the atoms held where r²SCAN left them after a search in PBEsol, and corrected for its size, with the 4f electrons of Ho held in the core, as many as Ho³⁺ has", "program": "VASP 6.6.1, with our DFT code for the band gap and the permittivities, and pydefect 0.10.1 for the correction", "known_error": "This sort of defect wasn't checked systematically, but donors' levels deeper than 0.1 eV were 0.3 eV from measured ones on average, and anion vacancies' 0.5 eV; any level at which the 4f shell of Ho gains or loses an electron is missing, and so is any charge that needs one."}, "notes": ["Charges from +1 to −1 were calculated, in a supercell of 48 atoms whose images lie 9.9 Å apart. There, at one mean-value k-point, away from Γ, VASP relaxed eleven defect structures with PBEsol, and then, with r²SCAN, the best at each charge that the defect held. A relaxation stops, often at its first step in the second functional, once it is predicted to gain under 4 meV more in the first or 8 meV in the second, and that gain is counted. One that runs out of steps may have up to 50 meV left. The size correction (after Kumagai and Oba) uses a static permittivity of 10.6 to 11.8 by axis.", "The 4f electrons of Ho are held in the core, so any band edge, level or trapping that they would bring is left out.", "This Ho has its usual valence at a charge of +1, so at −1 the last electrons may be trapped on the host's atoms beside it. Only the nearest neighbours are listed, so longer bonds may be left out.", "The remaining notes are on the crystal's structure and ground state.", "The gap in r²SCAN is typically 20 to 30% too narrow, by our tests."], "caution": "Some of these results are doubtful; see the notes after them.", "structure": {"cell": {"a": 3.806, "c": 24.217}, "sites": [["Sr", "6c", 0, 0, 0.2268], ["C", "3a", 0, 0, 0], ["O", "3b", 0, 0, 0.5], ["N", "6c", 0, 0, 0.0507]], "relaxed_in": "r²SCAN", "starting_structure": "a calculated one, made by putting other elements into a structure from the Materials Project or the Crystallography Open Database and relaxing it with the learned potential PET-OMat"}, "values": {"host_band_gap_eV": 4.91, "stable_charges": null, "transition_levels": [{"charges": "+1/-1", "above_valence_band_eV": null, "below_conduction_band_eV": null}]}, "ground_state": {"method": "r²SCAN", "program": "our DFT code", "energy_above_hull_meV_per_atom": 27, "magnetic_order": "none"}, "notes_on_the_results": {"notes": ["VASP then ran HSE06 on two of the defect's structures and on the perfect cell, with the atoms held. Those are the states that were stable in r²SCAN or might become so, and the hybrid hasn't tested any other charge. The valence-band top is the perfect cell's highest level, moved by r²SCAN's step from its k-point to the true top, and the gap of 4.9 eV is HSE06's by our DFT code.", "As the Fermi level rises through the gap, the defect's charge seems to go from +1 to −1. (+1/−1) isn't settled: at a charge of 0, the search for a trapped electron found only one that has at most a quarter of its orbital on any one atom, and whose depth this method can't give. Such a carrier can still be a small polaron that one atom shares with its neighbours. By r²SCAN or r²SCAN+rVV10, with the self-interaction taken out, most that we examined had over two thirds of their orbital on seven atoms. Whatever that state's energy, the charges +1 and −1 cross 4.72 eV above the valence-band top and 0.19 eV below the conduction-band bottom, so the donor level is at least that deep. The charge of −1 may not be stable at all, since the state at a charge of 0 may lie lower.", "Counting from the valence-band top, the study from r²SCAN's energies, in the same gap, has (+1/−1) unsettled at 4.64 eV.", "At a charge of +1, it has 3 O at 2.28 Å and 3 N at 2.43 Å, where Sr had 3 N at 2.58 Å and 3 O at 2.64 Å. At a charge of −1, it has 3 N at 2.23 to 2.41 Å, 1 C at 2.43 Å and 2 O at 2.46 Å, where Sr had 3 N at 2.58 Å and 3 O at 2.64 Å (of which 1 O is now 3.35 Å away), and lies 0.5 Å off the site.", "HSE06 often makes so wide a gap too narrow, by a few tenths of an eV or, in the widest, by over 2 eV, so levels may lie further from one edge or both than is given, and one just inside the true gap may be missed."]}, "run_times": {"this_property": ["Our DFT code, r²SCAN single point (6 atoms, 100 k-points): 4 s on 4 vCPUs (AMD EPYC).", "Our DFT code, HSE06 single point with band energies (6 atoms, 50 k-points, bands at 2 k-points): 16 s on 16 vCPUs (AMD EPYC).", "Our DFT code, r²SCAN single point with band energies (6 atoms, 256 k-points, bands at 4 k-points): 6 s on 4 vCPUs (AMD EPYC).", "Our DFT code, r²SCAN DFPT Γ-point phonons, permittivity and Born charges with their ground state (6 atoms, 100 k-points, further k-points of its own for the field's response): 22 s on 4 vCPUs (AMD EPYC).", "pydefect, finite-size charge corrections, 19 runs: 2 to 5 s each on 4 vCPUs, summing to 47 s.", "Its runs, timed or not, include those on the perfect crystal, and the semilocal search for the defect's structures."]}}